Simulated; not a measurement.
{"formula": "In7RhGeO8", "space_group": "F-43m", "property": "piezoelectric response", "method": {"name": "r²SCAN, from the Berry phases and stresses of strained cells, the Born charges and the vibrations at Γ, at 0 K", "program": "dft", "known_error": "In our tests of r²SCAN on three crystals like wurtzite, d₃₃ was 2 to 20% from the measured one, and a soft crystal's coefficients, or those whose electrons' and atoms' parts largely cancel, can be much further off."}, "notes": ["The coefficients are the independent ones of one domain, in Voigt's notation, with x along a and y in the plane of a and b. e is for a held strain, and d for a free crystal. Both change sign in the inverted crystal.", "The remaining notes are on the crystal's structure and ground state.", "The gap of an oxide of Zn, Cd, In or tetravalent Sn in r²SCAN is often half the real one."], "structure": {"cell": {"a": 10.143}, "sites": [["In", "4a", 0, 0, 0], ["In", "24g", 0.4994, 0.25, 0.25], ["Rh", "4c", 0.25, 0.25, 0.25], ["Ge", "4b", 0.5, 0.5, 0.5], ["O", "16e", 0.6012, 0.6012, 0.6012], ["O", "16e", 0.8796, 0.8796, 0.8796]], "relaxed_in": "r²SCAN", "starting_structure": "a guess, made by putting other elements into another crystal's structure, and relaxing or resizing it with learned potentials"}, "values": {"largest_longitudinal_e_C_per_m2": 0.55, "largest_longitudinal_d_pC_per_N": 7.1, "largest_shear_d_pC_per_N": 12.3, "size_of_hydrostatic_d_pC_per_N": 0.0, "largest_longitudinal_g_mV_m_per_N": 46.6, "largest_thickness_coupling_k2_percent": 1.1, "largest_shear_thickness_coupling_k2_percent": 3.8, "largest_clamped_film_e31f_C_per_m2": 0.7, "largest_harvesting_figure_GPa": 3.3, "e_C_per_m2": {"e14": -0.47}, "d_pC_per_N": {"d14": -12.3}, "elastic_constants_GPa": {"C11": 235, "C12": 76.6, "C44": 38.6}}, "ground_state": {"method": "r²SCAN", "program": "dft", "energy_above_hull_meV_per_atom": 0, "magnetic_order": "none"}, "notes_on_the_results": {"notes": ["The longitudinal e is largest in size along [111], at −0.55 C/m². Of that, −0.10 comes from the electrons with the atoms held, and −0.45 from the atoms' shifts, to which the vibration at 363 cm⁻¹ (77% O and 17% Ge, by kinetic energy) gives −0.23.", "A plate's most nearly longitudinal thickness vibration has a coupling k² of up to 1.1%, with the plate's normal along [111]. Along it, the static permittivity with the cell held is 16.5, and the stiffness against stretching is 181 GPa. A shear thickness vibration's k² is up to 3.8%, with the normal along [110]. Its motion is along (x, y, z) = (0.00, 0.00, 1.00), with an e of 0.47 C/m² in size and a stiffness at zero field of 38.6 GPa. The static permittivity along that normal is 16.5.", "In a film that its substrate holds in the plane, the transverse coefficient e₃₁,f, which is the charge on its faces for a stretch in the plane, is up to 0.70 C/m² in size, with the film's normal along (x, y, z) = (0.41, 0.41, 0.82). With that normal, e₃₁,f is +0.70 C/m² for a stretch along (x, y, z) = (0.71, −0.71, 0.00), against +0.26 for one across that. Of the +0.70, +0.12 comes from the electrons with the atoms held, and +0.58 from the atoms' shifts, to which the vibration at 363 cm⁻¹ (77% O and 17% Ge, by kinetic energy) gives +0.30. The harvesting figure e₃₁,f²/ε is up to 3.3 GPa, with the normal along (x, y, z) = (0.41, 0.41, 0.81), where the film's relative permittivity is 16.8.", "In size, the largest longitudinal d is 7.1 pC/N, along [111]. The largest voltage coefficient g of a plate with electrodes on its faces, which is d over the free crystal's permittivity, both along its normal, is 46.6 mV m/N, along [111]. The largest shear coefficient of any cut is 12.3 pC/N in size, with the field along [001], and the shear in the plane normal to the field. The crystal isn't polar, so an equal pressure on all sides gives no polarisation."]}, "run_times": {"this_property": ["r²SCAN DFPT Γ-point phonons, permittivity and Born charges with their ground state (17 atoms, 5×5×5 k-mesh, further k-points of its own for the field's response): 91 s on 16 vCPUs (AMD EPYC).", "r²SCAN single point with Berry-phase polarisation, 3 runs (17 atoms, 5×5×5 k-mesh): 15 to 33 s each on 4 vCPUs (AMD EPYC), summing to 78 s.", "Together these used 29 vCPU-minutes."]}}